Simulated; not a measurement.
{"formula": "Sr2ZrIrO6", "space_group": "Fm-3m", "property": "optical response and colour of a metal", "method": {"name": "r²SCAN", "program": "dft", "known_error": "In our tests on 21 metals, its reflectance near 633 nm missed the measured one by 4 percentage points in the median, but by 19 to 28 in copper, TiN and AuAl₂, and in an earlier test by 38 in VN."}, "notes": ["The spectrum is that of independent particles, without local fields or spin–orbit coupling. The free electrons' damping isn't calculated, but taken as 0.1 eV. The transitions between bands are smeared by 0.1 eV, and their lifetimes, which would smooth peaks and dips, are left out.", "A reflectance is a flat surface's at normal incidence, and the colour is that of its mirror reflection in daylight. They and ε are means over polarisations. The film is free-standing and has that mean ε, and the sunlight is AM1.5G. The sphere is far smaller than the wavelength, and a value for a range is a mean over photon energy.", "These are the figures of the magnetic order that is given, and can change much with that order. The plasma energy and colour can be far off if the moments are false.", "The lowest plasmon is taken as the first energy at which ε₁ rises through zero with an ε₂ under 2, or under 5 if that zero is sharp. The strongest peak of energy loss can lie far higher.", "The remaining notes are on the crystal's structure and ground state.", "Without a U, r²SCAN can turn an insulating oxide or halide with moments into a metal.", "The magnetic orders were compared without spin–orbit coupling, which is strong on Ir, and can change which is lowest.", "r²SCAN can give a metal moments that are too large, or that the real one lacks, and can choose the wrong order."], "caution": "The crystal's structure or ground state is in some doubt; see the notes after the results.", "structure": {"cell": {"a": 8.074}, "sites": [["Sr", "8c", 0.25, 0.25, 0.25], ["Zr", "4a", 0, 0, 0], ["Ir", "4b", 0.5, 0.5, 0.5], ["O", "24e", 0.2547, 0, 0]], "relaxed_in": "r²SCAN", "starting_structure": "a calculated one from the Alexandria database"}, "values": {"unscreened_plasma_energy_of_free_electrons_eV": 2.17, "lowest_plasmon_eV": 1.05, "interband_onset_eV": null, "width_of_clear_window_above_plasmon_eV": 2.23, "reflectance_percent": {"450 nm": 16, "550 nm": 13, "633 nm": 11, "650 nm": 11}, "permittivity_at_633_nm": {"ε1": 4.0, "ε2": 0.06}, "interband_ε2": {"0.5 eV": 1.2, "0.75 eV": 0.27, "1 eV": 0.09, "1.25 eV": 0.03, "1.5 eV": 0.0, "2 eV": 0.0, "3 eV": 0.68, "5 eV": 2.0}, "colour_CIELAB": {"L*": 43, "a*": -1, "b*": -7, "C*": 8}, "sunlight_absorbed_by_an_opaque_piece_percent": 80, "daylight_through_a_10_nm_film_percent": 96, "absorption_of_a_small_sphere_in_water_um2_per_um3": {"400 to 700 nm": 0.79, "700 to 1350 nm": 2.2}, "mean_interband_ε2_from_800_to_2500_nm": 0.2}, "ground_state": {"method": "r²SCAN", "program": "dft", "energy_above_hull_meV_per_atom": 10, "magnetic_order": "ferromagnetic"}, "notes_on_the_results": {"notes": ["With the transitions between bands, the lowest plasmon lies at 1.05 eV, where the mean ε₁ rises through zero and ε₂, with the free electrons' part, is 0.48.", "Up to 8 eV, the mean ε₂ of the transitions between bands has local peaks of 4.9 at 4.6 eV and 8.0 at 6.7 eV. It is already over 1 at 0.3 eV, the lowest energy that is looked at, so no onset is given. But it falls under 1 higher up. Counting only energies below 5 eV, it stays there longest from 0.53 eV, and that stretch ends at 3.28 eV. It stays under 1 from the plasmon up to 3.28 eV, which is a clear window of 2.23 eV.", "Between 0.5 and 5 eV, a small sphere of it in water absorbs with its most prominent peak at 0.81 eV, where its cross-section for each volume is 80 μm² per μm³ and ε is −3.4 + 1.1i. The sphere's plasmon needs ε₁ near −3.5 and a small ε₂.", "The remaining notes are on the crystal's structure and ground state.", "The crystal lies 10 meV per atom above another structure of this formula, one built by analogy with a form of Sr₂LuIrO₆, in space group P2_1/c.", "The Ir ions lie on a symmetry axis and, by a rough count from the net moment, may have their d level partly filled. Uniform strains that split it led to no clearly lower state, but no run started from a Jahn–Teller distortion that alternates from ion to ion. So r²SCAN could have missed a gap that needs such a distortion, or an order of the orbitals or charges.", "Spin–orbit coupling takes the ground state's largest spin moment from 0.46 to 0.13 μB."]}, "run_times": {"this_property": ["r²SCAN single point with independent-particle optics (10 atoms, 1,024 k-points, 105 bands, k·p interpolation between the k-points, spin-polarised): 2.7 min on 4 vCPUs (Intel Xeon)."]}}